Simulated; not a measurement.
{"material": "amorphous SiO₂/largely crystalline HfO₂ with an oxide layer of Ac", "family": "dipole layers between amorphous silica and largely crystalline hafnia", "design": {"dopant": "Ac", "codopant": null, "share": 50}, "added_cations_1e14_per_cm2": {"Ac": 7.26}, "method": "Learned potentials made this structure. NEP89 quenched the two films, and PET-MAD relaxed them, and then, with every mass set to 25 u, melted the middle of the stack at 5000 K, held it at 3200 K for 4.5 ps, cooled it to 1400 K in 9 ps and then to 100 K, and relaxed it. r²SCAN at 500 eV (PAW, Γ point, dipole correction) then relaxed it for up to 12 steps, towards 0.12 eV/Å. Atoms tagged 0 stayed where the potentials put them, and those tagged 2 moved as one body. The undoped stacks' and crystalline oxides' values were calculated beforehand in the DFT code, with the same PAW files. A threshold shift is the vacuum step of a blank, which is the same stack with a layer of HfO₂, less this stack's.", "check_against_measurements": "This method missed its check: for six elements, differences between mean shifts were 0.32 V off, where 0.25 was allowed and predicting no change gives 0.44. That supports a large change's direction, and not its size. The other quantities are unchecked. No measured shift was compared for Ac.", "limits": "There is no silicon channel, gate metal or fixed charge, and the layer was put at the interface by hand. The potentials have no explicit long-range electrostatics. PET-MAD's energies favour large dipoles more than r²SCAN's do, so it probably exaggerates differences between layers. The slab's free faces can set its gap. The melt's height is fixed by an assumed volume for each oxide, which the added thickness mostly repeats.", "note": "This is one small glass. Its step scatters from glass to glass by 0.6 to 1.2 V, depending on the layer, so only the mean of many is a prediction. A state's shares are as the DFT code divides it among the atoms, and another division would give other shares.", "zero_of_the_shifts": "The blank only adds HfO₂ to HfO₂, which should shift nothing, yet its vacuum step lies 0.26 ± 0.05 V from that of the stack with no layer, for an unknown cause. So the zero of these shifts is unsure by about that much, and those from the blank were mostly more negative than the measured ones.", "threshold_shift_of_all_cells_V": {"mean": -0.705, "standard_error": 0.076, "cells": 128, "mean_from_the_stack_with_no_layer": -0.44}, "r2SCAN": {"vacuum_step_hafnia_less_silica_eV": -3.026, "slab_gap_eV": 2.338, "highest_filled_state_shares": {"O": 0.94, "Si": 0.03, "Hf": 0.0, "Ac": 0.03}, "lowest_empty_state_shares": {"O": 0.4, "Si": 0.0, "Hf": 0.6, "Ac": 0.0}, "threshold_shift_V": 1.098, "largest_force_left_eV_per_angstrom": 0.092, "dopants": {"Ac": {"effective_coordination_number": 5.5, "oxygen_bond_angstrom": 2.516, "share_of_its_oxygens_on_Si": 0.44, "share_of_its_oxygens_on_Hf": 0.59}}, "Si_O_Si_bridges": 41, "oxygens_on_one_Si": 14, "O_O_bonds": 0}, "structure_from_the_learned_potentials": {"cell_angstrom": [10.5, 10.5, 30.0], "elements": "O O O O Si O O Si Si Si O O Si O O O O Si Si O O O O O Si Si O Si O O O O O Si Si Si O Si Si Si Si O O O O O O Si O O O O O O O O O O Si Si Si O O Si O O Si O O O Si O O O O O Hf O O Hf O O O O Hf O O O O O O O Hf O Hf O Hf O O Hf O O Hf Hf Hf Hf O Hf Hf O O Hf O O Hf O O O O O O Hf Hf O Hf O O O O O Hf Hf Hf O O Hf O Hf O O Hf O O O O O Ac O O Ac Ac O O O O Ac Ac O Ac Ac O O O Ac", "tags": "10110100000110001001000101100101011111111000110110010101111011101001000121111222212212211111221112221112111221121212212121112112121222221221122211111111111111111111", "positions_angstrom": [[1.633, 10.295, 10.242], [8.428, 9.501, 7.524], [1.099, 2.905, 9.807], [3.37, 6.056, 12.421], [6.46, 1.243, 6.048], [7.825, 7.219, 12.208], [7.334, 5.438, 5.765], [0.918, 10.482, 6.562], [5.293, 10.36, 8.292], [8.407, 6.592, 6.223], [3.147, 2.494, 6.131], [1.267, 8.53, 13.527], [6.802, 8.007, 11.257], [2.041, 4.934, 6.101], [6.105, 4.55, 8.014], [6.341, 0.931, 7.64], [5.147, 10.3, 9.89], [0.314, 2.493, 8.375], [7.405, 8.448, 8.22], [9.785, 4.168, 11.562], [0.814, 1.424, 7.284], [8.409, 8.034, 5.393], [5.873, 8.886, 7.831], [4.627, 5.139, 10.263], [0.693, 5.272, 6.969], [5.142, 10.377, 11.502], [5.43, 1.393, 11.974], [3.574, 0.929, 6.176], [9.287, 2.164, 8.768], [5.341, 2.763, 9.773], [3.861, 0.274, 7.652], [3.815, 9.828, 12.193], [2.281, 0.068, 5.664], [0.547, 9.526, 9.369], [0.757, 7.35, 14.452], [2.361, 5.006, 13.192], [5.839, 9.825, 14.854], [1.431, 6.746, 9.658], [9.09, 1.207, 10.146], [3.518, 4.081, 16.054], [2.56, 1.161, 15.935], [7.872, 6.982, 7.715], [10.147, 10.115, 5.613], [5.003, 0.852, 5.378], [6.462, 9.447, 12.018], [0.442, 7.983, 9.932], [0.218, 3.897, 7.634], [6.334, 2.363, 11.01], [1.039, 1.614, 16.283], [9.927, 5.966, 6.198], [1.153, 6.205, 8.196], [5.308, 7.355, 11.286], [7.592, 0.254, 5.387], [1.078, 5.842, 13.774], [3.555, 4.084, 8.141], [7.505, 1.392, 10.444], [2.977, 7.194, 9.99], [6.814, 3.631, 11.856], [0.764, 3.984, 11.007], [6.264, 4.364, 6.383], [4.031, 6.441, 10.945], [9.582, 10.209, 9.655], [1.226, 5.496, 10.643], [4.898, 4.13, 9.055], [1.833, 3.729, 12.304], [6.743, 2.852, 5.933], [3.355, 4.049, 6.516], [3.115, 4.553, 14.548], [0.94, 9.397, 7.766], [4.732, 4.597, 5.827], [8.635, 9.6, 5.915], [7.423, 8.326, 9.828], [4.486, 9.505, 22.807], [9.364, 2.438, 18.977], [6.884, 9.416, 19.326], [9.563, 0.762, 20.938], [8.051, 7.838, 18.754], [7.254, 0.759, 24.567], [1.957, 9.503, 22.601], [0.714, 2.506, 24.189], [7.254, 7.761, 24.578], [9.422, 9.425, 19.005], [7.254, 4.254, 24.573], [4.811, 4.259, 24.615], [2.944, 0.765, 19.198], [4.811, 7.753, 24.618], [4.49, 2.508, 22.802], [6.534, 6.531, 19.195], [6.25, 4.225, 20.517], [4.527, 7.794, 21.058], [9.133, 4.277, 20.983], [4.314, 9.656, 19.086], [5.959, 2.506, 24.195], [9.733, 9.505, 22.81], [2.753, 4.057, 19.197], [4.54, 7.946, 16.691], [5.463, 2.413, 20.614], [4.812, 0.758, 24.618], [7.206, 6.014, 22.618], [5.958, 9.505, 24.199], [9.472, 0.275, 14.446], [1.071, 7.544, 20.305], [9.586, 1.482, 15.911], [0.709, 6.006, 24.191], [10.44, 2.702, 20.615], [0.055, 9.283, 20.651], [3.601, 2.447, 15.979], [3.371, 7.756, 23.086], [5.954, 6.007, 24.199], [0.952, 4.579, 19.94], [9.452, 6.227, 18.758], [8.618, 7.757, 23.1], [7.396, 8.181, 16.904], [7.204, 9.507, 22.614], [5.066, 5.916, 20.561], [4.488, 6.008, 22.799], [10.067, 4.26, 24.62], [2.724, 0.281, 14.628], [2.008, 7.759, 24.565], [9.285, 3.368, 15.408], [9.734, 6.009, 22.806], [10.28, 6.074, 20.638], [5.41, 9.626, 20.77], [1.538, 9.955, 19.531], [3.374, 4.257, 23.083], [6.651, 0.794, 20.897], [3.697, 5.905, 19.095], [1.961, 2.508, 22.601], [4.117, 2.523, 19.003], [2.008, 4.253, 24.558], [6.051, 6.541, 16.349], [3.376, 0.756, 23.084], [8.622, 4.258, 23.098], [10.068, 0.757, 24.618], [9.737, 2.51, 22.806], [0.713, 9.503, 24.191], [8.221, 0.7, 17.186], [8.625, 0.757, 23.095], [2.007, 0.754, 24.555], [6.615, 2.031, 18.832], [8.161, 0.706, 19.298], [1.958, 6.012, 22.605], [10.065, 7.754, 24.622], [7.21, 2.512, 22.612], [6.106, 6.952, 14.498], [2.314, 4.413, 17.156], [2.663, 7.925, 18.166], [3.747, 4.232, 21.002], [9.922, 1.438, 11.504], [3.965, 8.518, 14.158], [7.927, 8.897, 14.201], [7.789, 5.482, 16.593], [3.093, 0.259, 17.208], [4.004, 0.752, 21.004], [1.639, 2.241, 19.641], [5.744, 10.33, 17.052], [1.299, 0.335, 12.43], [8.994, 7.747, 20.961], [8.246, 4.901, 12.996], [10.246, 5.29, 16.434], [9.667, 7.088, 14.745], [1.457, 7.297, 15.95], [4.886, 4.814, 16.508], [7.633, 4.189, 18.604]]}, "structure_after_r2SCAN": {"cell_angstrom": [10.5, 10.5, 30.0], "elements": "O O O O Si O O Si Si Si O O Si O O O O Si Si O O O O O Si Si O Si O O O O O Si Si Si O Si Si Si Si O O O O O O Si O O O O O O O O O O Si Si Si O O Si O O Si O O O Si O O O O O Hf O O Hf O O O O Hf O O O O O O O Hf O Hf O Hf O O Hf O O Hf Hf Hf Hf O Hf Hf O O Hf O O Hf O O O O O O Hf Hf O Hf O O O O O Hf Hf Hf O O Hf O Hf O O Hf O O O O O Ac O O Ac Ac O O O O Ac Ac O Ac Ac O O O Ac", "tags": "10110100000110001001000101100101011111111000110110010101111011101001000121111222212212211111221112221112111221121212212121112112121222221221122211111111111111111111", "positions_angstrom": [[1.631, 10.316, 10.195], [8.428, 9.501, 7.524], [1.099, 2.907, 9.803], [3.399, 6.038, 12.405], [6.46, 1.243, 6.048], [7.857, 7.288, 12.17], [7.334, 5.438, 5.765], [0.918, 10.482, 6.562], [5.293, 10.36, 8.292], [8.407, 6.592, 6.223], [3.147, 2.494, 6.131], [1.388, 8.506, 13.414], [6.792, 8.036, 11.242], [2.041, 4.934, 6.101], [6.105, 4.55, 8.014], [6.341, 0.931, 7.64], [5.16, 10.327, 9.881], [0.314, 2.493, 8.375], [7.405, 8.448, 8.22], [9.817, 4.176, 11.613], [0.814, 1.424, 7.284], [8.409, 8.034, 5.393], [5.873, 8.886, 7.831], [4.646, 5.166, 10.239], [0.693, 5.272, 6.969], [5.163, 10.428, 11.485], [5.456, 1.431, 11.977], [3.574, 0.929, 6.176], [9.287, 2.164, 8.768], [5.325, 2.759, 9.764], [3.861, 0.274, 7.652], [3.823, 9.889, 12.144], [2.281, 0.068, 5.664], [0.539, 9.526, 9.365], [0.855, 7.369, 14.366], [2.407, 4.968, 13.16], [5.946, 9.858, 14.759], [1.425, 6.751, 9.659], [9.088, 1.204, 10.134], [3.644, 4.048, 15.994], [2.663, 1.157, 15.912], [7.872, 6.982, 7.715], [10.147, 10.115, 5.613], [5.003, 0.852, 5.378], [6.457, 9.473, 11.994], [0.428, 7.98, 9.926], [0.218, 3.897, 7.634], [6.347, 2.388, 10.989], [1.17, 1.67, 16.305], [9.927, 5.966, 6.198], [1.153, 6.205, 8.196], [5.295, 7.387, 11.292], [7.592, 0.254, 5.387], [1.134, 5.802, 13.776], [3.555, 4.084, 8.141], [7.5, 1.39, 10.429], [2.97, 7.211, 9.989], [6.806, 3.672, 11.806], [0.765, 3.985, 11.002], [6.264, 4.364, 6.383], [4.034, 6.453, 10.926], [9.57, 10.2, 9.651], [1.247, 5.494, 10.642], [4.898, 4.13, 9.055], [1.876, 3.701, 12.273], [6.743, 2.852, 5.933], [3.355, 4.049, 6.516], [3.182, 4.474, 14.494], [0.94, 9.397, 7.766], [4.732, 4.597, 5.827], [8.635, 9.6, 5.915], [7.422, 8.334, 9.818], [4.733, 9.492, 22.768], [9.472, 2.411, 18.915], [7.016, 9.391, 19.286], [9.651, 0.742, 20.902], [8.14, 7.826, 18.597], [7.502, 0.746, 24.527], [2.204, 9.49, 22.561], [0.962, 2.492, 24.15], [7.501, 7.748, 24.539], [9.532, 9.385, 18.93], [7.501, 4.241, 24.533], [5.058, 4.246, 24.576], [3.048, 0.755, 19.15], [5.058, 7.74, 24.578], [4.737, 2.494, 22.762], [6.655, 6.537, 19.144], [6.38, 4.208, 20.45], [4.672, 7.776, 21.032], [9.273, 4.269, 20.954], [4.427, 9.659, 19.037], [6.206, 2.493, 24.156], [9.98, 9.492, 22.77], [2.868, 4.053, 19.147], [4.652, 7.944, 16.605], [5.561, 2.41, 20.514], [5.059, 0.745, 24.578], [7.452, 6.001, 22.578], [6.205, 9.492, 24.159], [9.675, 0.301, 14.439], [1.176, 7.521, 20.25], [9.724, 1.463, 15.924], [0.956, 5.993, 24.152], [10.544, 2.695, 20.515], [0.156, 9.258, 20.561], [3.742, 2.416, 15.959], [3.618, 7.743, 23.047], [6.201, 5.994, 24.159], [1.067, 4.567, 19.886], [9.56, 6.231, 18.666], [8.865, 7.744, 23.061], [7.46, 8.211, 16.808], [7.451, 9.494, 22.574], [5.203, 5.908, 20.472], [4.735, 5.995, 22.759], [10.314, 4.246, 24.58], [2.79, 0.273, 14.612], [2.255, 7.746, 24.525], [9.336, 3.327, 15.463], [9.981, 5.996, 22.766], [10.359, 6.068, 20.516], [5.53, 9.611, 20.68], [1.641, 9.95, 19.486], [3.621, 4.244, 23.044], [6.726, 0.782, 20.882], [3.824, 5.887, 19.05], [2.208, 2.495, 22.561], [4.209, 2.514, 18.933], [2.255, 4.24, 24.518], [6.137, 6.547, 16.23], [3.623, 0.743, 23.044], [8.869, 4.245, 23.059], [10.314, 0.744, 24.579], [9.984, 2.496, 22.766], [0.96, 9.49, 24.151], [8.328, 0.654, 17.16], [8.872, 0.744, 23.056], [2.254, 0.741, 24.515], [6.711, 2.0, 18.797], [8.254, 0.676, 19.231], [2.205, 5.999, 22.566], [10.312, 7.741, 24.583], [7.457, 2.499, 22.572], [6.213, 6.902, 14.391], [2.467, 4.412, 17.119], [2.765, 7.93, 18.046], [3.898, 4.2, 20.959], [9.916, 1.443, 11.483], [4.045, 8.51, 14.031], [8.047, 8.964, 14.095], [7.892, 5.55, 16.526], [3.173, 0.234, 17.183], [4.104, 0.745, 20.964], [1.752, 2.235, 19.603], [5.831, 10.334, 16.937], [1.38, 0.445, 12.39], [9.134, 7.733, 20.944], [8.205, 4.973, 13.002], [10.4, 5.283, 16.3], [9.767, 7.145, 14.694], [1.592, 7.332, 15.855], [5.019, 4.787, 16.408], [7.726, 4.174, 18.456]]}, "run_times": ["melt and quench of 2 cells with the learned potential PET-MAD, 64 runs (164 atoms): 2,915 to 5,634 s each on 4 vCPUs (AMD EPYC, Intel Xeon).", "r²SCAN relaxation, 128 runs (164 atoms): 361 to 2,056 s each on 16 vCPUs (AMD EPYC, Intel Xeon).", "HSE06 single point, 4 runs (164 atoms): 862 to 1,192 s each on 16 vCPUs (AMD EPYC)."]}